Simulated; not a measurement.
{"formula": "C4H8Br2N4Zn", "space_group": "P2_1/c", "property": "Bader charges", "method": {"name": "r²SCAN+rVV10, with Bader's analysis of the density", "program": "our DFT code", "known_error": "In our tests on over 100 crystals, our DFT code's and VASP's mean charges of an element differed by 0.01 e in the median, and by about 0.3 e at most, in perchlorates, where our DFT code's match a calculation with all the electrons."}, "notes": ["Sites are numbered by element in the order of the structure's list, and are given only where an element's atoms differ by 0.05 e or more.", "A Bader charge is not an oxidation state: in a salt it's usually smaller, and in an alloy it also counts how the atoms share the space.", "Our own script averages the atoms' charges, and gives any maximum of the density on a bond between two like atoms of a non-metal or metalloid to those atoms.", "The remaining notes are on the crystal's structure and ground state.", "In a crystal of molecules, the gap in r²SCAN+rVV10 was typically 35 to 45% narrower than by G₀W₀ in our tests."], "values": {"mean_charges_e": {"Zn": 1.14, "C": 0.55, "N": -0.85, "H": 0.17, "Br": -0.64}, "charges_of_unlike_sites_e": {"C1": 0.01, "C2": 1.1, "C3": 1.08, "C4": -0.01, "N1": -0.86, "N2": -0.87, "N3": -0.98, "N4": -0.68, "H1": 0.08, "H2": 0.09, "H3": 0.07, "H4": 0.09, "H5": 0.42, "H6": 0.07, "H7": 0.08, "H8": 0.43}, "mean_basin_volumes_Å3": {"Zn": 12.4, "C": 8.5, "N": 12.9, "H": 5.9, "Br": 41.8}}, "structure": {"cell": {"a": 6.929, "b": 12.441, "c": 10.996, "beta": 98.15}, "sites": [["Zn", "4e", 0.0913, 0.1023, 0.3973], ["C", "4e", 0.1764, 0.5304, 0.3798], ["C", "4e", 0.2061, 0.0249, 0.7658], ["C", "4e", 0.3476, 0.1229, 0.6374], ["C", "4e", 0.4908, 0.1928, 0.5894], ["N", "4e", 0.1119, 0.01, 0.6546], ["N", "4e", 0.2003, 0.0718, 0.5739], ["N", "4e", 0.3509, 0.0967, 0.7577], ["N", "4e", 0.483, 0.1296, 0.8576], ["H", "4e", 0.0397, 0.5747, 0.3671], ["H", "4e", 0.1769, 0.028, 0.9538], ["H", "4e", 0.2964, 0.5866, 0.4059], ["H", "4e", 0.4217, 0.2331, 0.0521], ["H", "4e", 0.3863, 0.5944, 0.65], ["H", "4e", 0.3909, 0.7131, 0.838], ["H", "4e", 0.449, 0.6511, 0.9842], ["H", "4e", 0.4988, 0.2108, 0.8508], ["Br", "4e", 0.0637, 0.7283, 0.6104], ["Br", "4e", 0.3441, 0.0967, 0.2724]], "relaxed_in": "r²SCAN+rVV10", "starting_structure": "a measured one from the Crystallography Open Database"}, "ground_state": {"method": "r²SCAN+rVV10", "program": "our DFT code", "energy_above_hull_meV_per_atom": 197, "magnetic_order": "none"}, "notes_on_the_results": {"notes": ["The basins leave out 2% of the cell, where the density is under 0.001 electrons per bohr³.", "The remaining notes are on the crystal's structure and ground state.", "Its volume ends 6% smaller than in the measured structure from which it began. The calculation leaves out thermal and zero-point expansion."]}, "run_times": {"this_property": ["Our DFT code, r²SCAN+rVV10 single point with Bader charges (76 atoms, 54 k-points): 1.9 min on 16 vCPUs (Intel Xeon)."]}}